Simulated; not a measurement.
{"formula": "MgZrZn", "space_group": "P4mm", "property": "vacancy", "of": {"defect": "Mg vacancy", "charge": 0}, "method": {"name": "r²SCAN supercell, relaxed in a fixed cell", "program": "dft", "known_error": "In 25 pure metals the vacancy's energy was 0.3 eV from the measured one on average and up to 1.1 eV off; no alloy or metallic compound was checked, and of magnetic compounds only two oxides, whose O vacancies were 0.3 and 0.9 eV too high."}, "notes": ["An element's sites are numbered in the order in which the structure lists them."], "caution": "The crystal's structure or ground state is in some doubt; see the notes after the results.", "values": {"formation_energy_with_its_atom_put_in_its_element_eV": null, "element_as": null, "change_of_net_moment_muB": null}, "structure": {"cell": {"a": 3.126, "c": 11.951}, "sites": [["Mg", "1a", 0, 0, 0], ["Mg", "1b", 0.5, 0.5, 0.1909], ["Zr", "1a", 0, 0, 0.3876], ["Zr", "1a", 0, 0, 0.7], ["Zn", "1b", 0.5, 0.5, 0.5402], ["Zn", "1b", 0.5, 0.5, 0.8555]], "relaxed_in": "r²SCAN", "starting_structure": "a calculated one from the Alexandria database"}, "ground_state": {"method": "r²SCAN", "program": "dft", "energy_above_hull_meV_per_atom": 43, "magnetic_order": "antiferromagnetic", "kind_of_order_is_decided_in_this_method": false}, "notes_on_the_results": {"notes": ["Its energy isn't settled. It changes the moments of atoms over 5.2 Å away by up to 0.3 μB, so the supercell has left the crystal's magnetic state. In a supercell of 108 atoms that repeats every 9.4 Å, the calculation gave 1.30 eV for the vacancy on Mg1, against hcp Mg (space group P6_3/mmc). The vacancy is set against the supercell relaxed without it, which lies 0.02 eV under the undistorted crystal. The cell's net moment changed by 0.56 μB. A lone vacancy's energy in this crystal may be very different, so nothing here counts as a value. A learned potential (PET-OMat) gave DFT its first guess.", "The remaining notes are on the crystal's structure and ground state.", "The magnetic order is undecided, since the lowest states are too close to rank with confidence. Only some starts reach its moments, and DFT often gives such a metal moments that the real one lacks, so this one's may not be real."]}, "run_times": {"this_property": ["The learned potential PET-OMat, relaxations of a supercell with a vacancy (107 atoms, 2 defect positions): 58 s on 16 vCPUs (AMD EPYC).", "r²SCAN relaxation in a fixed cell, 2 runs (8 k-points, spin-polarised, 5 steps): 4.0 min (107 atoms) and 5.7 min (108 atoms) on 16 vCPUs.", "r²SCAN relaxation in a fixed cell, with its SCF unconverged (107 atoms, 8 k-points, spin-polarised, 1 step): 83 min on 16 vCPUs (Intel Xeon).", "r²SCAN relaxation in a fixed cell, unfinished (107 atoms, 8 k-points, spin-polarised): 5.0 h on 32 vCPUs (Intel Xeon).", "r²SCAN single point, 6 runs (spin-polarised): from 18 s (12 atoms, 648 k-points) to 28 min (107 atoms, 72 k-points) on 16 vCPUs, summing to 60 min.", "r²SCAN single point (12 atoms, 72 k-points, spin-polarised): 30 s on 4 vCPUs (Intel Xeon).", "Together these used 201 vCPU-hours.", "Its runs, timed or not, include those on the perfect crystal, but not any shared ones behind its element's energy."]}}